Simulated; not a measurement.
{"formula": "CeAl4C4", "space_group": "I4/m", "property": "band gap", "method": {"name": "HSE06, without phonons or spin–orbit coupling, but for the values that name the coupling", "program": "dft", "known_error": "In our three tests on gaps that end in an empty f level, HSE06 without spin–orbit coupling lay 0 to 1.1 eV above the measured optical gap."}, "notes": ["HSE06's band edges were sought on its k-mesh, at points where the ground state's bands lie at or near their edges, and where its own levels pointed to a narrower gap. So a place that symmetry doesn't fix is usually taken from those bands, and is only rough.", "Coordinates of k are in the reciprocal axes of the conventional cell.", "The remaining notes are on the crystal's structure and ground state.", "r²SCAN leaves the 4f electron of trivalent Ce at the Fermi level, which can make an insulator a metal. A partly filled 4f shell has several states in r²SCAN, and a calculation can end in one that is up to 0.1 eV per atom above the lowest."], "structure": {"cell": {"a": 8.178, "c": 3.315}, "sites": [["Ce", "2a", 0, 0, 0], ["Al", "8h", 0.1807, 0.358, 0], ["C", "8h", 0.2479, 0.589, 0]], "relaxed_in": "r²SCAN", "starting_structure": "a guess, made by putting other elements into another crystal's structure, and relaxing or resizing it with learned potentials"}, "values": {"band_gap_eV": 0.77, "gap_type": "indirect", "valence_top_at": "Γ", "conduction_bottom_at": "near k = (0.6, 0.01, 0)", "least_direct_gap_eV": 1.09, "least_direct_gap_at": "near k = (0.5, 0, 0)", "band_gap_with_spin_orbit_eV": 0.75}, "ground_state": {"method": "r²SCAN", "program": "dft", "energy_above_hull_meV_per_atom": 20, "band_gap_eV": 0.59, "magnetic_order": "none"}, "notes_on_the_results": {"notes": ["The gap with spin–orbit coupling is HSE06's, less the 0.02 eV that the coupling takes from the gap in r²SCAN on this structure."]}, "run_times": {"this_property": ["HSE06 single point with band energies (9 atoms, 192 k-points, bands at 3 k-points): 48 s on 16 vCPUs (Intel Xeon).", "r²SCAN+SOC single point with band energies (9 atoms, 160 k-points, with a search for the band edges over many further k-points): 8 s on 16 vCPUs (Intel Xeon).", "Together these used 15 vCPU-minutes.", "Of these, the runs added for a study of the band edges with spin–orbit coupling (methods run: r²SCAN+SOC) used 2.1 vCPU-minutes.", "A calculation may also rest on runs that weren't added for it."]}}